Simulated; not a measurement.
{"material": "amorphous SiO₂/largely crystalline HfO₂ with an oxide layer of Tm, at 10.9×10¹⁴ cations/cm²", "family": "thinner and thicker dipole layers between amorphous silica and largely crystalline hafnia", "design": {"dopant": "Tm", "codopant": null, "share": 50, "cations": 12}, "added_cations_1e14_per_cm2": {"Tm": 10.88}, "method": "Learned potentials made this structure. NEP89 quenched the two films, and PET-MAD relaxed them, and then, with every mass set to 25 u, melted the middle of the stack at 5000 K, held it at 3200 K for 4.5 ps, cooled it to 1400 K in 9 ps and then to 100 K, and relaxed it. r²SCAN in our DFT code at 500 eV (PAW, Γ point, dipole correction) then relaxed it for up to 12 steps, towards 0.12 eV/Å. Atoms tagged 0 stayed where the potentials put them, and those tagged 2 moved as one body. The undoped stacks' and crystalline oxides' values were calculated beforehand in our DFT code, with the same PAW files. A threshold shift is the vacuum step of a blank, which is the same stack with a layer of HfO₂, less this stack's. The learned potential is poor for open 4f shells, so it melted Lu in place of Tm, and only the DFT relaxation tells the two apart. There Tm is trivalent, with its 4f electrons held in the core, so their levels are left out of the gap. The blank's layer has as many cations as this one. What HSE06 adds to the blank is taken from a blank with eight. No cell was tested for whether bonds still join the silica to the hafnia.", "check_against_measurements": "At this dose the method failed its check. With La, Al and Y, mean shifts from the blank were 0.37 V off, where predicting no shift gives 0.29, though the three came out in the measured order. From the stack with no layer, which wasn't the check's zero, they were 0.20 V off. The measured values were interpolated or scaled from other doses, and the other elements and quantities are unchecked at this one. No measured shift was compared for Tm.", "limits": "There is no silicon channel, gate metal or fixed charge, and the layer was put at the interface by hand. The potentials have no explicit long-range electrostatics. PET-MAD's energies favour large dipoles more than r²SCAN's do, so it probably exaggerates differences between layers. The slab's free faces can set its gap. The melt's height is fixed by an assumed volume for each oxide, which the added thickness mostly repeats.", "note": "This is one small glass. Its step scatters from glass to glass by 0.6 to 1.2 V, depending on the layer, so only the mean of many is a prediction. A state's shares are as our DFT code divides it among the atoms, and another division would give other shares.", "caution": "Some of these results are doubtful; see the notes after them.", "zero_of_the_shifts": "The blank only adds HfO₂ to HfO₂, which should shift nothing, yet its vacuum step lies 0.41 ± 0.05 V from that of the stack with no layer, for an unknown cause. So the zero of these shifts is unsure by about that much, and those from the blank were mostly more negative than the measured ones. This layer's mean shift is negative from the blank and positive from the stack with no layer, so the calculation doesn't show which way it moves a threshold.", "threshold_shift_of_all_cells_V": {"mean": -0.392, "standard_error": 0.08, "cells": 128, "mean_from_the_stack_with_no_layer": 0.018}, "r2SCAN": {"vacuum_step_hafnia_less_silica_eV": -0.251, "slab_gap_eV": 3.965, "highest_filled_state_shares": {"O": 0.95, "Si": 0.0, "Hf": 0.05, "Tm": 0.0}, "lowest_empty_state_shares": {"O": 0.48, "Si": 0.02, "Hf": 0.46, "Tm": 0.04}, "threshold_shift_V": -1.633, "largest_force_left_eV_per_angstrom": 0.082, "dopants": {"Tm": {"effective_coordination_number": 5.2, "oxygen_bond_angstrom": 2.214, "share_of_its_oxygens_on_Si": 0.48, "share_of_its_oxygens_on_Hf": 0.57}}, "Si_O_Si_bridges": 38, "oxygens_on_one_Si": 20, "O_O_bonds": 0}, "structure_from_the_learned_potentials": {"cell_angstrom": [10.5, 10.5, 31.0], "elements": "O O O Si O O O Si Si Si O O O O Si O O O O O O O O O O Si Si O O O Si Si O Si O O Si O O O Si Si Si O Si O O Si O O O O O O O O Si O Si O O Si Si O Si O Si Si O Si O O O Hf O O Hf O O Hf O O O Hf O O Hf Hf Hf O O Hf Hf O O O Hf Hf O O O O O O O Hf O Hf Hf Hf O O O O O O O Hf O O Hf O O Hf O Hf O O O Hf Hf O Hf O O O O O O O O Hf Hf O Tm O O O Tm Tm O O O Tm O O O O O O Tm O O O O Tm O Tm Tm Tm Tm O Tm Tm", "tags": "100111011010110110000010100110101110001000001010011100100010110000110111221221111112122221112211212222122111121212221111221121111111212112222121111111111111111111111111111111", "positions_angstrom": [[2.772, 8.71, 12.598], [8.244, 7.063, 5.468], [1.873, 1.411, 7.287], [4.236, 2.708, 13.557], [5.559, 2.928, 10.419], [2.279, 6.764, 10.591], [1.326, 9.439, 7.556], [4.658, 4.239, 9.896], [10.176, 2.801, 9.9], [7.905, 9.722, 8.763], [4.416, 1.282, 17.247], [9.821, 8.393, 6.746], [5.619, 8.015, 10.324], [2.35, 1.015, 19.815], [4.308, 3.884, 6.676], [10.294, 4.636, 12.195], [8.027, 3.449, 13.049], [9.495, 9.501, 9.093], [7.973, 9.884, 5.553], [5.726, 4.216, 5.953], [7.394, 2.097, 5.82], [3.8, 10.243, 7.782], [4.917, 0.163, 10.797], [7.485, 3.846, 7.87], [7.719, 6.207, 9.555], [7.238, 3.66, 6.257], [0.405, 1.994, 7.037], [1.188, 2.801, 10.338], [3.72, 2.004, 12.06], [1.698, 5.361, 8.023], [3.837, 7.382, 15.648], [2.68, 9.256, 8.404], [2.116, 10.266, 14.842], [1.969, 8.279, 11.248], [9.345, 2.24, 11.204], [7.784, 0.582, 7.883], [1.443, 4.853, 6.493], [3.001, 4.612, 5.982], [9.111, 7.582, 17.47], [8.394, 4.509, 5.478], [8.338, 4.94, 8.728], [3.43, 1.327, 7.677], [1.965, 6.646, 8.962], [0.536, 7.417, 9.019], [5.942, 9.441, 11.048], [4.382, 4.26, 8.28], [9.396, 4.245, 9.697], [0.031, 8.687, 8.149], [7.431, 8.528, 7.725], [2.286, 9.39, 10.038], [4.828, 1.43, 14.36], [2.21, 7.269, 15.544], [0.649, 3.451, 6.4], [0.347, 5.81, 5.689], [7.282, 9.874, 10.243], [4.195, 2.248, 6.589], [9.213, 5.822, 6.004], [9.158, 5.789, 7.631], [9.525, 3.166, 12.551], [9.852, 1.128, 6.156], [3.323, 4.343, 10.725], [1.367, 10.496, 16.283], [8.248, 0.815, 6.329], [3.086, 7.684, 8.344], [8.273, 8.459, 6.31], [10.147, 2.132, 8.432], [6.524, 6.673, 10.533], [4.5, 1.715, 10.602], [3.798, 1.894, 9.149], [6.905, 4.021, 14.064], [0.467, 8.118, 11.931], [5.523, 5.474, 10.448], [9.209, 0.963, 23.256], [5.286, 9.8, 23.957], [7.173, 5.626, 17.119], [4.012, 2.657, 25.154], [5.485, 6.121, 23.644], [1.217, 1.6, 16.574], [7.197, 2.353, 18.061], [0.437, 4.089, 20.361], [2.017, 6.339, 21.892], [8.96, 3.896, 22.993], [7.741, 3.095, 20.778], [2.905, 7.683, 24.901], [3.371, 6.119, 19.542], [1.117, 4.333, 23.461], [5.379, 2.587, 23.614], [7.839, 0.921, 24.792], [0.447, 6.33, 23.444], [0.039, 9.583, 16.021], [9.798, 7.015, 14.195], [9.336, 1.353, 20.461], [2.665, 4.336, 24.764], [3.466, 9.638, 25.349], [9.834, 5.665, 21.286], [7.336, 6.635, 22.644], [0.046, 2.532, 23.721], [3.798, 0.472, 21.171], [6.084, 8.069, 24.446], [6.934, 5.908, 25.142], [3.871, 4.24, 23.119], [6.399, 4.306, 23.237], [8.006, 0.38, 15.919], [8.799, 9.442, 24.754], [1.21, 8.278, 23.991], [9.491, 6.985, 19.472], [2.234, 3.704, 19.774], [1.146, 9.81, 19.537], [6.553, 9.328, 20.165], [8.06, 7.542, 24.316], [5.05, 8.124, 19.427], [9.208, 2.59, 25.274], [9.914, 2.826, 19.171], [1.534, 2.666, 25.326], [1.635, 6.092, 25.205], [1.189, 0.674, 23.786], [0.039, 5.328, 18.719], [6.218, 2.248, 19.787], [10.468, 10.237, 21.201], [0.829, 7.856, 19.233], [10.296, 9.771, 23.193], [3.938, 7.71, 23.243], [2.645, 9.252, 20.906], [8.543, 6.384, 15.889], [6.222, 10.478, 25.532], [6.397, 7.448, 13.795], [9.577, 7.882, 22.869], [7.498, 0.61, 20.453], [4.396, 8.969, 15.659], [3.533, 7.415, 21.152], [7.886, 4.998, 21.567], [4.177, 6.728, 17.079], [7.971, 4.234, 24.639], [2.181, 9.905, 17.612], [6.502, 0.859, 23.228], [5.228, 3.983, 19.306], [5.055, 0.428, 19.633], [6.732, 2.673, 25.122], [9.364, 5.966, 24.652], [3.888, 0.861, 23.278], [4.09, 5.949, 25.163], [8.654, 9.679, 17.224], [2.764, 1.057, 24.925], [0.159, 2.49, 21.608], [2.731, 2.356, 18.043], [5.101, 6.084, 21.506], [4.805, 2.359, 21.426], [5.426, 3.802, 13.38], [5.612, 6.057, 18.649], [1.888, 3.716, 11.997], [6.764, 9.643, 18.047], [2.23, 4.166, 16.97], [5.237, 9.498, 21.805], [3.852, 4.372, 20.964], [7.412, 8.054, 15.282], [7.272, 5.622, 14.218], [9.835, 0.076, 18.718], [5.884, 9.2, 12.675], [7.804, 5.589, 19.609], [2.828, 3.361, 14.013], [8.498, 4.042, 17.905], [6.976, 3.351, 15.486], [4.612, 6.838, 14.329], [7.345, 6.95, 11.937], [8.212, 8.302, 20.189], [9.524, 6.58, 12.196], [9.67, 4.633, 16.111], [3.972, 10.038, 13.819], [0.915, 3.42, 15.451], [6.34, 1.562, 16.239], [2.04, 6.051, 17.91], [0.136, 2.616, 13.573], [4.523, 9.702, 17.784], [0.942, 8.411, 14.258]]}, "structure_after_r2SCAN": {"cell_angstrom": [10.5, 10.5, 31.0], "elements": "O O O Si O O O Si Si Si O O O O Si O O O O O O O O O O Si Si O O O Si Si O Si O O Si O O O Si Si Si O Si O O Si O O O O O O O O Si O Si O O Si Si O Si O Si Si O Si O O O Hf O O Hf O O Hf O O O Hf O O Hf Hf Hf O O Hf Hf O O O Hf Hf O O O O O O O Hf O Hf Hf Hf O O O O O O O Hf O O Hf O O Hf O Hf O O O Hf Hf O Hf O O O O O O O O Hf Hf O Tm O O O Tm Tm O O O Tm O O O O O O Tm O O O O Tm O Tm Tm Tm Tm O Tm Tm", "tags": "100111011010110110000010100110101110001000001010011100100010110000110111221221111112122221112211212222122111121212221111221121111111212112222121111111111111111111111111111111", "positions_angstrom": [[2.822, 8.617, 12.504], [8.244, 7.063, 5.468], [1.873, 1.411, 7.287], [4.325, 2.718, 13.462], [5.592, 2.911, 10.379], [2.289, 6.717, 10.57], [1.326, 9.439, 7.556], [4.681, 4.23, 9.889], [10.182, 2.797, 9.892], [7.905, 9.722, 8.763], [4.583, 0.885, 16.925], [9.821, 8.393, 6.746], [5.62, 8.028, 10.229], [2.525, 0.722, 19.495], [4.308, 3.884, 6.676], [10.276, 4.553, 12.174], [8.096, 3.254, 13.087], [9.495, 9.501, 9.093], [7.973, 9.884, 5.553], [5.726, 4.216, 5.953], [7.394, 2.097, 5.82], [3.8, 10.243, 7.782], [4.912, 0.146, 10.813], [7.485, 3.846, 7.87], [7.734, 6.206, 9.562], [7.238, 3.66, 6.257], [0.405, 1.994, 7.037], [1.195, 2.824, 10.318], [3.73, 1.993, 12.008], [1.698, 5.361, 8.023], [3.946, 7.145, 15.335], [2.68, 9.256, 8.404], [2.295, 10.136, 14.7], [1.967, 8.24, 11.189], [9.352, 2.177, 11.154], [7.784, 0.582, 7.883], [1.443, 4.853, 6.493], [3.001, 4.612, 5.982], [9.351, 7.358, 17.247], [8.394, 4.509, 5.478], [8.338, 4.94, 8.728], [3.43, 1.327, 7.677], [1.965, 6.646, 8.962], [0.536, 7.417, 9.019], [5.958, 9.422, 11.004], [4.382, 4.26, 8.28], [9.393, 4.243, 9.694], [0.031, 8.687, 8.149], [7.431, 8.528, 7.725], [2.285, 9.386, 10.023], [4.95, 1.424, 14.189], [2.331, 7.065, 15.226], [0.649, 3.451, 6.4], [0.347, 5.81, 5.689], [7.293, 9.894, 10.235], [4.195, 2.248, 6.589], [9.213, 5.822, 6.004], [9.158, 5.789, 7.631], [9.58, 3.056, 12.53], [9.852, 1.128, 6.156], [3.353, 4.321, 10.715], [1.547, 10.315, 16.139], [8.248, 0.815, 6.329], [3.086, 7.684, 8.344], [8.273, 8.459, 6.31], [10.147, 2.132, 8.432], [6.515, 6.69, 10.511], [4.523, 1.711, 10.577], [3.798, 1.894, 9.149], [6.957, 3.989, 13.98], [0.466, 8.083, 11.834], [5.531, 5.48, 10.414], [9.335, 0.63, 22.944], [5.412, 9.467, 23.645], [7.266, 5.523, 16.88], [4.138, 2.324, 24.843], [5.611, 5.788, 23.332], [1.463, 1.4, 16.499], [7.327, 2.057, 17.8], [0.501, 3.778, 20.062], [2.195, 5.992, 21.587], [9.08, 3.575, 22.68], [7.762, 2.825, 20.469], [3.031, 7.35, 24.589], [3.498, 5.826, 19.233], [1.243, 4.0, 23.15], [5.505, 2.254, 23.302], [7.965, 0.588, 24.481], [0.573, 5.996, 23.132], [0.182, 9.473, 15.791], [9.932, 6.903, 14.06], [9.453, 1.027, 20.117], [2.791, 4.003, 24.452], [3.592, 9.305, 25.038], [9.941, 5.36, 20.997], [7.451, 6.316, 22.341], [0.172, 2.198, 23.409], [3.932, 0.149, 20.862], [6.21, 7.736, 24.134], [7.06, 5.575, 24.83], [3.997, 3.907, 22.807], [6.525, 3.973, 22.926], [8.148, 0.231, 15.613], [8.925, 9.108, 24.443], [1.336, 7.945, 23.68], [9.639, 6.716, 19.236], [2.298, 3.387, 19.552], [1.296, 9.537, 19.258], [6.702, 9.026, 19.882], [8.186, 7.209, 24.004], [5.197, 7.813, 19.173], [9.334, 2.257, 24.962], [9.952, 2.562, 18.862], [1.66, 2.333, 25.015], [1.761, 5.759, 24.894], [1.315, 0.341, 23.474], [0.148, 5.064, 18.448], [6.307, 1.907, 19.49], [10.607, 9.935, 20.896], [0.984, 7.563, 19.013], [10.422, 9.438, 22.881], [4.064, 7.377, 22.931], [2.776, 8.945, 20.616], [8.71, 6.21, 15.704], [6.348, 10.144, 25.22], [6.41, 7.45, 13.816], [9.707, 7.556, 22.55], [7.612, 0.314, 20.169], [4.687, 8.67, 15.129], [3.688, 7.125, 20.857], [7.984, 4.691, 21.276], [4.265, 6.788, 16.876], [8.097, 3.901, 24.328], [2.338, 9.521, 17.35], [6.628, 0.526, 22.916], [5.113, 3.522, 18.846], [5.18, 0.083, 19.321], [6.858, 2.34, 24.811], [9.49, 5.633, 24.34], [4.014, 0.528, 22.967], [4.216, 5.616, 24.852], [8.743, 9.43, 16.86], [2.89, 0.724, 24.613], [0.244, 2.16, 21.283], [3.129, 2.243, 17.862], [5.266, 5.733, 21.139], [4.918, 2.044, 21.115], [5.514, 3.79, 13.217], [5.68, 5.769, 18.418], [1.901, 3.716, 12.003], [6.915, 9.333, 17.763], [2.418, 4.016, 16.788], [5.366, 9.158, 21.501], [3.919, 4.069, 20.686], [7.626, 7.985, 15.199], [7.416, 5.574, 14.012], [9.963, -0.227, 18.423], [5.937, 9.159, 12.611], [7.89, 5.291, 19.318], [2.925, 3.342, 13.969], [8.526, 3.816, 17.65], [6.928, 3.332, 15.419], [4.786, 6.372, 14.196], [7.312, 7.007, 11.905], [8.341, 7.996, 19.967], [9.492, 6.5, 12.104], [9.759, 4.433, 15.89], [4.05, 10.07, 13.565], [1.046, 3.213, 15.397], [6.46, 1.376, 15.969], [2.114, 5.93, 17.669], [0.28, 2.494, 13.443], [4.691, 9.299, 17.473], [1.038, 8.33, 14.08]]}, "notes_on_the_results": {"known_limit": "Where our DFT code holds a lanthanide's 4f shell in the core, it uses pslibrary's PAW files with an added f projector. That projector was set by agreement with VASP, so a repeat in VASP isn't wholly independent. "}, "run_times": ["melt and quench of 2 cells with the learned potential PET-MAD, 64 runs (174 atoms): 3,238 to 5,021 s each on 4 vCPUs (AMD EPYC).", "r²SCAN relaxation in our DFT code, 128 runs (174 atoms): 156 to 1,093 s each on 16 vCPUs (AMD EPYC, Intel Xeon).", "HSE06 single point in our DFT code, 4 runs (174 atoms): 609 to 1,750 s each on 16 vCPUs (AMD EPYC, Intel Xeon)."]}